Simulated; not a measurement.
{"formula": "Mg2ZrCu", "space_group": "P4mm", "property": "Bader charges", "method": {"name": "r²SCAN, with Bader's analysis of the density", "program": "our DFT code", "known_error": "In our tests on over 100 crystals, our DFT code's and VASP's mean charges of an element differed by 0.01 e in the median, and by about 0.3 e at most, in perchlorates, where our DFT code's match a calculation with all the electrons."}, "notes": ["Sites are numbered by element in the order of the structure's list, and are given only where an element's atoms differ by 0.05 e or more.", "A Bader charge is not an oxidation state: in a salt it's usually smaller, and in an alloy it also counts how the atoms share the space.", "Our own script averages the atoms' charges, and gives any maximum of the density on a bond between two like atoms of a non-metal or metalloid to those atoms.", "Electrons between the atoms, as in an electride, count as an atom's unless the density has a maximum there.", "The remaining notes are on the crystal's structure and ground state.", "r²SCAN can give a metal moments that are too large, or that the real one lacks, and can choose the wrong order."], "caution": "The crystal's structure or ground state is in some doubt; see the notes after the results.", "values": {"mean_charges_e": {"Mg": 0.94, "Zr": -0.02, "Cu": -1.87}, "charges_of_unlike_sites_e": {"Mg1": 1.04, "Mg2": 0.85}, "mean_basin_volumes_Å3": {"Mg": 12.4, "Zr": 26.9, "Cu": 26.1}}, "structure": {"cell": {"a": 3.114, "c": 8.028}, "sites": [["Mg", "1a", 0, 0, 0], ["Mg", "1b", 0.5, 0.5, 0.2906], ["Zr", "1a", 0, 0, 0.5865], ["Cu", "1b", 0.5, 0.5, 0.802]], "relaxed_in": "r²SCAN", "starting_structure": "a calculated one from the Alexandria database"}, "ground_state": {"method": "r²SCAN", "program": "our DFT code", "energy_above_hull_meV_per_atom": 42, "magnetic_order": "ferromagnetic", "kind_of_order_is_decided_in_this_method": false}, "notes_on_the_results": {"notes": ["The remaining notes are on the crystal's structure and ground state.", "The crystal's relaxation began in space group Pmm2 with 4 atoms in the primitive cell, and ended within 0.03 Å of the higher symmetry of space group P4mm.", "Another structure of this formula, one from Alexandria in space group I4/mmm, lies 27 meV per atom below the crystal.", "The magnetic order is undecided, since the lowest states are too close to rank with confidence."]}, "run_times": {"this_property": ["Our DFT code, r²SCAN single point with Bader charges (4 atoms, 3,072 k-points, spin-polarised): 3.0 min on 4 vCPUs (Intel Xeon)."]}}